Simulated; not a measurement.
{"material": "amorphous Dy₀.₈Zr₀.₂O₁.₆ on 4H-SiC", "family": "amorphous insulators on GaN and silicon carbide", "design": {"channel": "4H-SiC", "host": "Dy", "guest": "Zr", "share": 0.2, "nitrogen": 0}, "what": "one cell of amorphous Dy₀.₈Zr₀.₂O₁.₆", "formula": "Dy32Zr8O64", "method": "Quenched from the melt with the learned potential PET-MAD, which also gave the vibrations, and relaxed with its cell in r²SCAN (our DFT code). The gap with vibrations is from one snapshot, so its difference from the gap at rest is noisy. A gap is at Γ. It passes over one filled level for every 20 anions, and up to as many empty ones that are spread over fewer than ten atoms. The optical permittivity is from r²SCAN in VASP.", "check_against_measurements": {"summary": "Barriers for holes were compared with 18 photoemission values from three groups, mostly of simple oxides on GaN. A change of insulator within one group's values was 0.63 eV off, against 1.03 eV for predicting no change, but among the metal oxides alone it was hardly better than predicting no change. Barriers for electrons failed the same check (1.6 eV off, no better than no change), and oxynitrides, the interface's own dipole and the other properties are unchecked.", "properties": {"barrier for holes": {"bar": "missed, with an error in a change of 0.63 eV, where 0.5 was allowed and predicting no change gives 1.03", "least_change_taken_as_resolved": "0.65 eV"}}, "failed": {"barrier for electrons": "an error in a change of 1.63 eV, against a bar of 0.50 and 1.60 for predicting no change"}}, "known_limit": "Against 12 measured cases on GaN and SiC, ten of this method's conduction edges were within about 0.8 eV, as often high as low. MgO's was about 3 eV too low, and that of an oxide of Al and Ti 1.5 eV too high. So a change in the barrier for electrons between insulators was no better than predicting none. Where our DFT code holds a lanthanide's 4f shell in the core, it uses pslibrary's PAW files with an added f projector. That projector was set by agreement with VASP, so a repeat in VASP isn't wholly independent.", "caveats": ["The learned potential treated Dy as Y. DFT has Dy with its 4f shell in the core, so the edges leave out any 4f levels.", "By our own rule, a cell is partly crystallised if its cations' strongest Bragg peak is over half a perfect crystal's. Glassy ones have 0.15 to 0.4 of it, and some lie between.", "The hybrid's gaps of these glasses can miss those of real films by about 2 eV either way. Silica's is 9.9 eV against a measured 8.9 (Afanas'ev and Stesmans, 2000), and MgO's barriers on GaN are 2.3 eV for holes and 0.1 for electrons, against a measured 1.2 and 2.8 (Supardan and colleagues, 2019)."], "quench_ps": 13.8, "partly_crystallised": false, "density_g_cm3": 7.894, "optical_permittivity_zz": 4.061, "gap_ev": {"r2scan": 4.339, "hse06": 5.366, "dielectric_dependent_pbe0": 6.07, "dielectric_dependent_pbe0_with_vibrations": 5.886}, "cations": {"Dy": {"anions_around": 6.562, "median_bond_angstrom": 2.295}, "Zr": {"anions_around": 6.5, "median_bond_angstrom": 2.122}}, "largest_force_left_ev_angstrom": 0.039, "structure_from_learned_potential": {"lattice_angstrom": [[11.412, 0.0, 0.0], [0.0, 11.412, 0.0], [0.0, 0.0, 11.412]], "sites_fractional": [["Dy", 0.3795, 0.5417, 0.2155], ["Dy", 0.1129, 0.4125, 0.728], ["O", 0.9517, 0.9573, 0.7943], ["Zr", 0.3079, 0.8828, 0.6157], ["O", 0.0399, 0.8185, 0.2225], ["O", 0.2043, 0.0212, 0.5381], ["O", 0.2323, 0.6924, 0.9345], ["Dy", 0.1067, 0.6535, 0.5728], ["O", 0.6617, 0.2857, 0.6187], ["Zr", 0.5797, 0.9027, 0.4893], ["Dy", 0.5813, 0.3328, 0.2313], ["O", 0.7003, 0.5212, 0.5595], ["Zr", 0.6364, 0.4404, 0.717], ["Dy", 0.2204, 0.1485, 0.6813], ["Dy", 0.3768, 0.3389, 0.9451], ["Dy", 0.6428, 0.7735, 0.2229], ["O", 0.9202, 0.6978, 0.6625], ["O", 0.3916, 0.2076, 0.5554], ["O", 0.2168, 0.2801, 0.353], ["O", 0.051, 0.2252, 0.7666], ["O", 0.9966, 0.6919, 0.9356], ["Dy", 0.0438, 0.3667, 0.4507], ["Dy", 0.8414, 0.8711, 0.6643], ["O", 0.4831, 0.9485, 0.6597], ["Dy", 0.3355, 0.6151, 0.7639], ["O", 0.6813, 0.0286, 0.5595], ["O", 0.7079, 0.0829, 0.0917], ["Dy", 0.0323, 0.2555, 0.9484], ["Zr", 0.1026, 0.6542, 0.2868], ["O", 0.2137, 0.9904, 0.2819], ["O", 0.7281, 0.8587, 0.8146], ["O", 0.4725, 0.4227, 0.098], ["O", 0.2335, 0.2266, 0.0009], ["O", 0.4774, 0.1665, 0.2851], ["Dy", 0.8109, 0.0721, 0.4198], ["O", 0.383, 0.1918, 0.7994], ["Dy", 0.5345, 0.6102, 0.5044], ["Dy", 0.383, 0.777, 0.0266], ["O", 0.9978, 0.4867, 0.6037], ["O", 0.4727, 0.662, 0.8941], ["O", 0.8924, 0.2386, 0.5169], ["O", 0.8116, 0.6858, 0.2587], ["Dy", 0.7503, 0.3607, 0.4567], ["Dy", 0.3452, 0.8387, 0.3167], ["O", 0.4631, 0.9044, 0.9152], ["O", 0.7514, 0.8362, 0.075], ["O", 0.9255, 0.9627, 0.5225], ["Dy", 0.6046, 0.55, 0.9884], ["O", 0.2236, 0.7925, 0.4652], ["O", 0.561, 0.3834, 0.8743], ["O", 0.9709, 0.9064, 0.0252], ["O", 0.4364, 0.4807, 0.3844], ["O", 0.0165, 0.5924, 0.1469], ["Dy", 0.3339, 0.3943, 0.5221], ["O", 0.2188, 0.9298, 0.0199], ["Dy", 0.8377, 0.486, 0.1941], ["Dy", 0.6682, 0.234, 0.9554], ["O", 0.6786, 0.5928, 0.8035], ["O", 0.4346, 0.7323, 0.6306], ["O", 0.2375, 0.5257, 0.6303], ["Dy", 0.5573, 0.8032, 0.7842], ["O", 0.4632, 0.9059, 0.1678], ["O", 0.9779, 0.3414, 0.1757], ["Dy", 0.1035, 0.8554, 0.8625], ["O", 0.0196, 0.4529, 0.9028], ["O", 0.0047, 0.7219, 0.4244], ["O", 0.0534, 0.1378, 0.1036], ["O", 0.5126, 0.6613, 0.1301], ["O", 0.2251, 0.466, 0.1153], ["Dy", 0.8652, 0.1814, 0.1653], ["Dy", 0.1629, 0.2923, 0.1769], ["Dy", 0.3212, 0.1221, 0.3994], ["Zr", 0.5566, 0.0535, 0.1786], ["O", 0.7345, 0.2223, 0.3143], ["O", 0.7219, 0.3518, 0.0994], ["O", 0.2513, 0.4652, 0.8676], ["O", 0.2626, 0.6989, 0.2091], ["O", 0.4121, 0.9545, 0.4504], ["O", 0.8639, 0.1807, 0.9558], ["O", 0.2007, 0.7617, 0.7052], ["O", 0.8954, 0.4729, 0.3851], ["O", 0.6887, 0.7684, 0.5388], ["Dy", 0.0667, 0.9217, 0.4137], ["Dy", 0.3501, 0.0545, 0.933], ["Dy", 0.5411, 0.1376, 0.6717], ["Zr", 0.0936, 0.9733, 0.1417], ["O", 0.472, 0.483, 0.6463], ["O", 0.7952, 0.5951, 0.0269], ["O", 0.6715, 0.4712, 0.3117], ["O", 0.5129, 0.7517, 0.3733], ["O", 0.8034, 0.3846, 0.785], ["O", 0.4937, 0.1594, 0.0366], ["Dy", 0.8455, 0.2138, 0.7116], ["Dy", 0.8692, 0.5775, 0.8288], ["O", 0.1718, 0.305, 0.5831], ["O", 0.1568, 0.5276, 0.394], ["Dy", 0.8368, 0.6387, 0.4738], ["Zr", 0.1311, 0.5618, 0.9923], ["Dy", 0.8077, 0.9779, 0.9363], ["Zr", 0.8999, 0.7463, 0.0945], ["O", 0.6934, 0.1227, 0.8017], ["O", 0.9504, 0.0415, 0.2865], ["O", 0.6515, 0.9551, 0.3257], ["O", 0.2487, 0.9771, 0.771]]}, "structure_after_r2scan": {"lattice_angstrom": [[11.22, 0.546, 0.33], [0.546, 11.451, 0.01], [0.33, 0.01, 11.422]], "sites_fractional": [["Dy", 0.3468, 0.5242, 0.2221], ["Dy", 0.1021, 0.4289, 0.7202], ["O", 0.9431, 0.9711, 0.786], ["Zr", 0.3111, 0.8839, 0.6213], ["O", 0.0284, 0.8205, 0.2171], ["O", 0.1998, 0.0379, 0.5428], ["O", 0.2251, 0.6914, 0.9366], ["Dy", 0.1158, 0.6764, 0.5774], ["O", 0.6762, 0.2709, 0.6064], ["Zr", 0.5759, 0.8799, 0.4923], ["Dy", 0.5822, 0.3346, 0.2457], ["O", 0.7185, 0.5096, 0.5665], ["Zr", 0.6543, 0.4258, 0.7199], ["Dy", 0.2337, 0.159, 0.6825], ["Dy", 0.3693, 0.3357, 0.9472], ["Dy", 0.6329, 0.7556, 0.2073], ["O", 0.9294, 0.719, 0.6732], ["O", 0.4047, 0.1953, 0.5481], ["O", 0.2086, 0.2651, 0.3342], ["O", 0.0552, 0.2374, 0.7599], ["O", 0.9872, 0.7161, 0.9468], ["Dy", 0.0689, 0.3777, 0.4448], ["Dy", 0.8256, 0.8904, 0.6633], ["O", 0.4819, 0.9428, 0.6638], ["Dy", 0.3399, 0.6116, 0.7611], ["O", 0.6755, 0.0051, 0.5561], ["O", 0.7034, 0.1068, 0.0973], ["Dy", 0.014, 0.274, 0.9419], ["Zr", 0.0797, 0.6587, 0.2878], ["O", 0.2119, 0.983, 0.2869], ["O", 0.7443, 0.8239, 0.8302], ["O", 0.4655, 0.4042, 0.1042], ["O", 0.2189, 0.2294, 0.9788], ["O", 0.4853, 0.1594, 0.2774], ["Dy", 0.7803, 0.0492, 0.3974], ["O", 0.3908, 0.188, 0.7941], ["Dy", 0.555, 0.5772, 0.4792], ["Dy", 0.372, 0.7702, 0.0289], ["O", 0.0032, 0.5156, 0.5851], ["O", 0.4689, 0.653, 0.8938], ["O", 0.9359, 0.2651, 0.5266], ["O", 0.8162, 0.6975, 0.2634], ["Dy", 0.7796, 0.3531, 0.4573], ["Dy", 0.3469, 0.8241, 0.32], ["O", 0.466, 0.8888, 0.916], ["O", 0.7394, 0.8669, 0.0906], ["O", 0.9115, 0.0117, 0.5395], ["Dy", 0.5955, 0.5324, 0.9986], ["O", 0.2209, 0.807, 0.4792], ["O", 0.552, 0.3807, 0.8696], ["O", 0.9663, 0.928, 0.0317], ["O", 0.4451, 0.4533, 0.3752], ["O", 0.0097, 0.5974, 0.142], ["Dy", 0.3598, 0.3892, 0.536], ["O", 0.2196, 0.9274, 0.0182], ["Dy", 0.8335, 0.5008, 0.193], ["Dy", 0.681, 0.2413, 0.9438], ["O", 0.6822, 0.5762, 0.8081], ["O", 0.4393, 0.7295, 0.63], ["O", 0.2411, 0.533, 0.6265], ["Dy", 0.5645, 0.7813, 0.7807], ["O", 0.4634, 0.8932, 0.1715], ["O", 0.9672, 0.3478, 0.1419], ["Dy", 0.1026, 0.8685, 0.8685], ["O", 0.9994, 0.4795, 0.8925], ["O", 0.0004, 0.7422, 0.4342], ["O", 0.0581, 0.1382, 0.1032], ["O", 0.4901, 0.644, 0.1399], ["O", 0.2217, 0.4546, 0.0953], ["Dy", 0.8661, 0.1847, 0.1605], ["Dy", 0.1549, 0.2865, 0.1604], ["Dy", 0.3268, 0.1177, 0.3972], ["Zr", 0.5505, 0.0444, 0.1575], ["O", 0.7424, 0.2245, 0.323], ["O", 0.7153, 0.3674, 0.0962], ["O", 0.2431, 0.4653, 0.8545], ["O", 0.2476, 0.7022, 0.216], ["O", 0.4051, 0.9396, 0.4542], ["O", 0.8709, 0.1692, 0.9602], ["O", 0.2022, 0.7682, 0.7138], ["O", 0.9137, 0.4823, 0.3725], ["O", 0.6969, 0.7619, 0.5684], ["Dy", 0.0711, 0.9509, 0.4341], ["Dy", 0.3468, 0.0487, 0.9245], ["Dy", 0.5542, 0.1295, 0.6708], ["Zr", 0.0916, 0.9731, 0.1502], ["O", 0.4851, 0.4762, 0.6406], ["O", 0.7593, 0.624, 0.047], ["O", 0.6745, 0.4778, 0.3272], ["O", 0.5256, 0.7375, 0.379], ["O", 0.7919, 0.3312, 0.7977], ["O", 0.4763, 0.141, 0.0271], ["Dy", 0.8816, 0.1753, 0.6934], ["Dy", 0.8497, 0.6439, 0.8459], ["O", 0.1898, 0.3181, 0.5817], ["O", 0.18, 0.5306, 0.3678], ["Dy", 0.8547, 0.6314, 0.5041], ["Zr", 0.1215, 0.5652, 0.9836], ["Dy", 0.8016, 0.9811, 0.9369], ["Zr", 0.8979, 0.7702, 0.1094], ["O", 0.7017, 0.0991, 0.8015], ["O", 0.949, 0.0398, 0.2874], ["O", 0.6485, 0.9361, 0.3303], ["O", 0.2426, 0.9837, 0.7733]]}, "run_times": ["r²SCAN and HSE06 on the channel's crystal in our DFT code (8 atoms): 8 s on 16 vCPUs (Intel Xeon).", "melt, quench and vibrations of the glass with PET-MAD, 6 runs (104 atoms): 1,072 to 2,290 s each on 4 vCPUs (AMD EPYC, Intel Xeon).", "r²SCAN relaxation of the glass in our DFT code, 6 runs (104 atoms): 164 to 837 s each on 16 vCPUs (Intel Xeon).", "levels of the glass in our DFT code, once with HSE06 and twice with dielectric-dependent PBE0, 6 runs (104 atoms): 377 to 529 s each on 16 vCPUs (Intel Xeon).", "melt and quench of the insulator on the channel with PET-MAD, 10 runs (271 atoms): 1,021 to 1,527 s each on 16 vCPUs (AMD EPYC, Intel Xeon).", "r²SCAN relaxation of the stack in our DFT code, 10 runs (367 atoms): 317 to 722 s each on 16 vCPUs (Intel Xeon)."]}